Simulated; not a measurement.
{"material": "In(101) on YPO₄(100) (zircon structure)", "family": "metal films on oxides and halides", "design": {"metal": "In(101)", "substrate": "YPO4(100)"}, "interface": "In(101) on YPO₄(100) (zircon structure)", "metal_structure": "body-centred tetragonal", "model": "A clean film on a clean face, at 0 K. It is strained to a common cell with at least six of its atoms to a layer, and never to a smaller one or a multiple of that, even where the two lattices match, so it usually meets the face at many different sites. The work of adhesion is the work to part them, or twice the metal's surface energy if that is less. The contact angle follows from it by the Young–Dupré equation.", "method": "r²SCAN+rVV10 with PAW at 450 eV, in the DFT code. The learned potential PET-MAD searched for the face's reconstruction and the film's placing, and DFT relaxed the lowest that it found, with the ceramic's lower half held and the film's outer layers rigid. There is no dipole correction. Each material's crystal and surface energy, and an insulator's band edges, were calculated once beforehand, and aren't among this design's timed runs.", "check_against_measurements": {"summary": "The work of adhesion was compared with published wetting, mostly read at second hand (Harding 1970, Ogino 1973, Li 1992, Gladkikh 2015, and others). Nearly all is of liquid drops, whose works were divided by 0.78, the median ratio of the liquids' measured tensions to the calculated surface energies. On 46 pairs, changes were 0.73 J/m² off, against 0.84 for predicting none, but changes of substrate alone were no better than predicting none, and Fe, Co and Ni on silica came out about 1 J/m² too low. So the least change is supported only for a change of metal. A single contact angle, fitted to all pairs, does better, at 0.60. Pairs that reacted in the laboratory were left out, though some are allowed here, such as Ti on MgO. The angle was not scored, and the height and the barrier are unchecked. Three pairs that were found later, on Y₂O₃ and BaTiO₃, were missed by 0.4 to 0.6 J/m², and leave those figures nearly as they are. Only 16 of the listed crystals were compared, so the rest are unchecked, as are films of Sb, Bi and compounds.", "properties": {"work of adhesion": {"bar": "missed, with an error in a change of 0.73 J/m² where at most 0.45 was allowed, and 73% of signs right where 80% were needed", "least_change_taken_as_resolved": "0.8 J/m²"}}, "failed": {"a work of adhesion's change between two substrates": "an error in a change of 0.68 J/m², against a bar of 0.45 and 0.60 for predicting no change"}}, "work_of_adhesion_J_per_m2": 0.47, "work_to_part_J_per_m2": 0.47, "work_to_part_before_sides_relax_J_per_m2": 0.56, "work_to_part_by_PET_MAD_J_per_m2": 0.27, "given_back_as_sides_relax_J_per_m2": {"film": 0.04, "ceramic": 0.05}, "contact_angle_degrees": 95, "metal_surface_energy_J_per_m2": 0.52, "ceramic_surface_energy_mean_of_both_faces_J_per_m2": 0.93, "first_layer_above_highest_ceramic_atom_angstrom": 2.42, "first_layer_to_nearest_ceramic_atom": {"In–O": {"least_angstrom": 2.49, "mean_angstrom": 3.13, "film_atoms": 9, "film_atoms_near_the_least": 4, "near_means_within_angstrom": 0.35}, "In–P": {"least_angstrom": 3.78, "mean_angstrom": 3.99, "film_atoms": 9, "film_atoms_near_the_least": 7, "near_means_within_angstrom": 0.35}, "In–Y": {"least_angstrom": 3.67, "mean_angstrom": 4.03, "film_atoms": 9, "film_atoms_near_the_least": 5, "near_means_within_angstrom": 0.35}}, "in_the_top_angstrom_of_a_cell_of_the_bare_face": "2 O", "area_angstrom2": 82.8, "film_principal_strains": [0.03, -0.0599], "angle_as_laid_between_film_shortest_in_plane_bond_and_face_shortest_repeat_degrees": 48.8, "k_mesh": [3, 3, 1], "electron_barrier_with_HSE06_edges_eV": 3.04, "ceramic_HSE06_gap_on_its_mesh_eV": 7.91, "barrier_range_over_the_middle_atoms_eV": 0.13, "barrier_definition": "The bulk's HSE06 conduction edge, lined up on the electrostatic potential at the slab's middle atoms, less the slab's r²SCAN+rVV10 Fermi level. The range is the span of those atoms' line-ups. That span is between single sites of a thin, relaxed slab, and isn't the mean's error. In 173 test designs the innermost atoms alone moved the mean by at most about 0.25 eV.", "bulk_HSE06_and_r2SCAN_edges_seconds_on_16_CPUs": 46, "crystals": ["YPO₄ is indexed in I41/amd, with a = 6.876 Å, c = 6.019 Å, as DFT relaxed it. It started from the Crystallography Open Database's entry 1530427, which PET-MAD relaxed first."], "structure_relaxed_by_PET_MAD": {"cell_angstrom": [[6.019, 6.876, 0.0], [-6.019, 6.876, 0.0], [0.0, 0.0, 31.1]], "elements": ["O", "O", "O", "O", "P", "P", "O", "O", "O", "O", "O", "O", "Y", "Y", "Y", "Y", "P", "P", "O", "O", "O", "O", "O", "O", "O", "O", "O", "O", "P", "P", "O", "O", "O", "O", "O", "O", "Y", "Y", "Y", "Y", "P", "P", "O", "O", "O", "O", "O", "O", "O", "O", "O", "O", "P", "P", "O", "O", "O", "O", "O", "O", "Y", "Y", "Y", "Y", "P", "P", "O", "O", "O", "O", "O", "O", "In", "In", "In", "In", "In", "In", "In", "In", "In", "In", "In", "In", "In", "In", "In", "In", "In", "In", "In", "In", "In", "In", "In", "In", "In", "In", "In", "In", "In", "In", "In", "In", "In", "In", "In", "In"], "positions_angstrom": [[-2.498, 10.314, 5.5], [-2.498, 3.437, 5.5], [-2.018, 6.876, 5.5], [4.0, 6.876, 5.5], [-1.488, 10.315, 6.621], [-1.488, 3.439, 6.621], [-4.031, 8.064, 6.608], [1.987, 8.064, 6.608], [-0.482, 9.127, 6.607], [-0.482, 2.251, 6.607], [-0.484, 11.503, 6.606], [-0.484, 4.627, 6.606], [1.598, 3.438, 6.745], [1.598, 10.315, 6.745], [5.924, 6.877, 6.743], [-0.094, 6.877, 6.743], [-3.027, 6.876, 6.622], [2.992, 6.876, 6.622], [1.987, 5.688, 6.609], [-4.032, 5.688, 6.609], [-2.133, 6.876, 7.91], [3.885, 6.876, 7.91], [-2.38, 10.314, 7.911], [-2.38, 3.438, 7.911], [-5.48, 6.876, 8.936], [0.538, 6.876, 8.936], [0.966, 3.439, 8.935], [0.966, 10.316, 8.935], [-4.514, 6.876, 10.14], [1.505, 6.876, 10.14], [-0.959, 11.52, 10.14], [-0.959, 4.644, 10.14], [2.463, 5.671, 10.14], [-3.556, 5.671, 10.14], [-3.556, 8.082, 10.14], [2.463, 8.082, 10.14], [-1.505, 6.876, 10.14], [4.514, 6.876, 10.14], [3.009, 3.438, 10.14], [-3.009, 3.438, 10.14], [0.0, 3.438, 10.14], [-0.0, 10.315, 10.14], [-0.959, 9.109, 10.14], [-0.959, 2.233, 10.14], [0.956, 3.439, 11.365], [0.953, 10.31, 11.366], [-5.469, 6.878, 11.365], [0.549, 6.878, 11.365], [-2.409, 10.283, 12.409], [-2.411, 3.432, 12.39], [-2.097, 6.885, 12.41], [3.909, 6.888, 12.4], [-1.485, 10.316, 13.65], [-1.48, 3.43, 13.624], [-4.005, 8.069, 13.672], [1.999, 8.071, 13.677], [-0.5, 9.121, 13.709], [-0.496, 2.237, 13.65], [-0.504, 11.512, 13.633], [-0.504, 4.63, 13.652], [1.555, 3.433, 13.552], [1.552, 10.318, 13.547], [5.97, 6.874, 13.554], [-0.052, 6.874, 13.554], [-3.031, 6.868, 13.644], [2.982, 6.876, 13.637], [2.001, 5.679, 13.65], [-4.017, 5.676, 13.646], [-2.043, 6.837, 14.813], [3.98, 6.866, 14.796], [-2.479, 10.351, 14.81], [-2.476, 3.423, 14.783], [1.121, 20.387, 17.282], [0.2, 17.44, 17.236], [4.174, 20.741, 17.21], [-0.911, 22.523, 17.759], [-2.247, 19.834, 17.152], [3.209, 23.63, 17.158], [3.224, 17.822, 17.175], [-4.891, 21.43, 17.194], [0.562, 25.212, 17.156], [0.934, 18.435, 20.085], [-0.34, 15.299, 20.032], [4.275, 19.099, 20.227], [-1.194, 20.591, 20.283], [-2.373, 17.533, 20.211], [2.272, 21.396, 20.098], [-3.132, 22.969, 20.143], [-4.414, 19.83, 19.969], [0.377, 23.764, 20.203], [2.19, 19.358, 22.9], [0.852, 16.302, 22.9], [5.533, 20.122, 22.9], [0.183, 21.65, 22.9], [-1.154, 18.594, 22.9], [3.527, 22.414, 22.9], [-1.823, 23.942, 22.9], [-3.161, 20.886, 22.9], [1.521, 24.706, 22.9], [0.254, 19.743, 25.6], [-1.083, 16.687, 25.6], [3.598, 20.508, 25.6], [-1.752, 22.036, 25.6], [-3.089, 18.979, 25.6], [1.592, 22.8, 25.6], [2.261, 17.451, 25.6], [-5.096, 21.272, 25.6], [-0.414, 25.092, 25.6]]}, "structure_relaxed_by_DFT": {"cell_angstrom": [[6.019, 6.876, 0.0], [-6.019, 6.876, 0.0], [0.0, 0.0, 31.1]], "elements": ["O", "O", "O", "O", "P", "P", "O", "O", "O", "O", "O", "O", "Y", "Y", "Y", "Y", "P", "P", "O", "O", "O", "O", "O", "O", "O", "O", "O", "O", "P", "P", "O", "O", "O", "O", "O", "O", "Y", "Y", "Y", "Y", "P", "P", "O", "O", "O", "O", "O", "O", "O", "O", "O", "O", "P", "P", "O", "O", "O", "O", "O", "O", "Y", "Y", "Y", "Y", "P", "P", "O", "O", "O", "O", "O", "O", "In", "In", "In", "In", "In", "In", "In", "In", "In", "In", "In", "In", "In", "In", "In", "In", "In", "In", "In", "In", "In", "In", "In", "In", "In", "In", "In", "In", "In", "In", "In", "In", "In", "In", "In", "In"], "positions_angstrom": [[-2.498, 10.314, 5.5], [-2.498, 3.437, 5.5], [-2.018, 6.876, 5.5], [4.0, 6.876, 5.5], [-1.488, 10.315, 6.621], [-1.488, 3.439, 6.621], [-4.031, 8.064, 6.608], [1.987, 8.064, 6.608], [-0.482, 9.127, 6.607], [-0.482, 2.251, 6.607], [-0.484, 11.503, 6.606], [-0.484, 4.627, 6.606], [1.598, 3.438, 6.745], [1.598, 10.315, 6.745], [5.924, 6.877, 6.743], [-0.094, 6.877, 6.743], [-3.027, 6.876, 6.622], [2.992, 6.876, 6.622], [1.987, 5.688, 6.609], [-4.032, 5.688, 6.609], [-2.133, 6.876, 7.91], [3.885, 6.876, 7.91], [-2.38, 10.314, 7.911], [-2.38, 3.438, 7.911], [-5.48, 6.876, 8.936], [0.538, 6.876, 8.936], [0.966, 3.439, 8.935], [0.966, 10.316, 8.935], [-4.514, 6.876, 10.14], [1.505, 6.876, 10.14], [-0.959, 11.52, 10.14], [-0.959, 4.644, 10.14], [2.463, 5.671, 10.14], [-3.556, 5.671, 10.14], [-3.556, 8.082, 10.14], [2.463, 8.082, 10.14], [-1.505, 6.876, 10.14], [4.514, 6.876, 10.14], [3.009, 3.438, 10.14], [-3.009, 3.438, 10.14], [0.0, 3.438, 10.14], [0.0, 10.315, 10.14], [-0.959, 9.109, 10.14], [-0.959, 2.233, 10.14], [0.966, 3.435, 11.346], [0.963, 10.31, 11.348], [-5.477, 6.877, 11.348], [0.54, 6.878, 11.348], [-2.418, 10.276, 12.365], [-2.427, 3.42, 12.342], [-2.092, 6.877, 12.368], [3.928, 6.875, 12.347], [-1.486, 10.305, 13.604], [-1.487, 3.416, 13.574], [-4.005, 8.054, 13.632], [2.01, 8.057, 13.61], [-0.504, 9.108, 13.653], [-0.503, 2.223, 13.587], [-0.502, 11.498, 13.585], [-0.509, 4.615, 13.579], [1.556, 3.423, 13.573], [1.556, 10.3, 13.557], [5.965, 6.862, 13.564], [-0.054, 6.856, 13.585], [-3.028, 6.853, 13.604], [2.995, 6.862, 13.586], [2.014, 5.664, 13.577], [-4.019, 5.663, 13.593], [-2.052, 6.813, 14.775], [3.983, 6.853, 14.745], [-2.474, 10.338, 14.766], [-2.473, 3.415, 14.738], [1.22, 20.467, 17.021], [0.092, 17.564, 17.034], [4.339, 20.626, 17.343], [-0.976, 22.448, 17.566], [-2.277, 19.633, 17.179], [3.066, 23.391, 17.138], [3.16, 17.822, 17.154], [-4.712, 21.619, 17.209], [0.589, 25.286, 17.142], [0.797, 18.401, 19.849], [-0.518, 15.258, 19.894], [4.084, 19.053, 20.112], [-1.33, 20.546, 20.07], [-2.513, 17.5, 20.05], [2.001, 21.337, 19.91], [-3.323, 22.901, 19.871], [-4.559, 19.78, 19.91], [0.214, 23.749, 20.012], [2.254, 19.427, 22.652], [0.916, 16.371, 22.652], [5.598, 20.191, 22.652], [0.247, 21.719, 22.652], [-1.09, 18.663, 22.652], [3.591, 22.483, 22.652], [-1.759, 24.011, 22.652], [-3.096, 20.955, 22.652], [1.585, 24.775, 22.652], [0.319, 19.812, 25.351], [-1.019, 16.756, 25.351], [3.662, 20.577, 25.351], [-1.688, 22.105, 25.351], [-3.025, 19.048, 25.351], [1.656, 22.869, 25.351], [2.325, 17.52, 25.351], [-5.031, 21.341, 25.351], [-0.35, 25.161, 25.351]]}, "run_times": ["search of a film's placings with PET-MAD (108 atoms): 142 s on 16 vCPUs (AMD EPYC).", "r²SCAN+rVV10 relaxation of a slab, 5 runs (36 to 108 atoms): 34 to 338 s each on 16 vCPUs (AMD EPYC, Intel Xeon).", "r²SCAN+rVV10 levels of a slab (108 atoms): 85 s on 16 vCPUs (Intel Xeon)."]}